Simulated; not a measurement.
{"formula": "Ba4MgGe2N6", "space_group": "Fddd", "property": "electronic permittivity and Born charges", "method": {"name": "HSE06 perturbation theory, with the ions held, on the structure from r²SCAN", "program": "dft", "known_error": "In our tests of HSE06 on 19 crystals without moments, the electronic permittivity was typically 2% from the measured one, and at worst 35% too low."}, "notes": ["The indices and the reflectance, at normal incidence, hold well below the gap and above the vibrations, and the polarisability is by Clausius and Mossotti's relation. A single permittivity is a mean over directions, and the single index and the reflectance follow from the mean electronic permittivity. The principal indices are listed lowest first, and the birefringence is their spread.", "Tensors have x along a and y in the plane of a and b, and a Born tensor is that of the atom at its site's listed position, with a row for each direction of the field. An element's sites are numbered in the structure's order.", "The structure's stability wasn't tested in HSE06.", "The remaining notes are on the crystal's structure and ground state.", "The gap in r²SCAN is typically 20 to 30% too narrow, by our tests."], "caution": "Some of these results are doubtful; see the notes after them.", "values": {"electronic_permittivity": 5.25, "refractive_index": 2.29, "principal_refractive_indices": [2.239, 2.297, 2.335], "birefringence": 0.096, "reflectance_below_the_gap": 0.154, "electronic_polarisability_Å3_per_formula_unit": 33.7, "electronic_permittivity_tensor": [[5.45, 0, 0], [0, 5.01, 0], [0, 0, 5.28]], "born_charges_e": [{"site": "Ba1", "mean": 2.82, "tensor": [[2.84, 0.33, 0], [0.35, 2.71, 0], [0, 0, 2.92]]}, {"site": "Ba2", "mean": 2.64, "tensor": [[2.44, 0.21, 0], [0.23, 2.85, 0], [0, 0, 2.62]]}, {"site": "Mg", "mean": 1.72, "tensor": [[2.6, 0, 0], [0, 0.78, 0], [0, 0, 1.78]]}, {"site": "Ge", "mean": 2.5, "tensor": [[3.48, 0, 0], [0, 1.55, 0.18], [0, 0.07, 2.48]]}, {"site": "N1", "mean": -2.9, "tensor": [[-3.46, 0, 0.08], [0, -2.85, 0], [0.08, 0, -2.4]]}, {"site": "N2", "mean": -2.96, "tensor": [[-3.3, 0.02, 0.68], [-0.02, -2.33, 0.11], [0.61, 0.1, -3.25]]}]}, "structure": {"origin_choice": 2, "cell": {"a": 8.175, "b": 11.362, "c": 20.719}, "sites": [["Ba", "16g", 0.125, 0.125, 0.2936], ["Ba", "16g", 0.125, 0.125, 0.4761], ["Mg", "8a", 0.125, 0.125, 0.125], ["Ge", "16e", 0.4624, 0.125, 0.125], ["N", "16f", 0.125, 0.5011, 0.125], ["N", "32h", 0.0759, 0.3677, 0.4457]], "relaxed_in": "r²SCAN", "starting_structure": "a guess, made by putting other elements into another crystal's structure, and relaxing or resizing it with learned potentials"}, "ground_state": {"method": "r²SCAN", "program": "dft", "energy_above_hull_meV_per_atom": 0, "magnetic_order": "none"}, "notes_on_the_results": {"notes": ["Those differ slightly, which adds to the error of any difference between the runs, and can by itself fail a check.", "The field's k-mesh was a little too coarse. So HSE06's response is corrected by two thirds of the change that r²SCAN shows from that mesh to a converged one, since HSE06's electronic permittivity changed by about that share in our tests. Uncorrected, the mean electronic permittivity is 5.18."]}, "run_times": {"this_property": ["HSE06 single point (26 atoms, 15 k-points): 27 s on 16 vCPUs (Intel Xeon).", "HSE06 DFPT permittivity and Born charges with their ground state (26 atoms, 15 k-points): 26 min on 32 vCPUs (Intel Xeon).", "r²SCAN DFPT permittivity and Born charges with their ground state (26 atoms, 15 k-points): 2.7 min on 16 vCPUs (Intel Xeon).", "r²SCAN DFPT permittivity and Born charges with their ground state (26 atoms, 32 k-points, further k-points of its own for the field's response): 52 s on 16 vCPUs (Intel Xeon).", "Together these used 15 vCPU-hours."]}}